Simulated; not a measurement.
{"what": "The passage of one Sr atom through monolayer 1T-HfSe₂ with two Se vacancies, one in each face and as close as they can be.", "series": ["Metals through monolayer 1T-HfSe₂ with two Se vacancies, one in each face and as close as they can be (the metal changes)", "Sr through openings in monolayer 1T-HfSe₂ (the opening changes)", "Sr through sheets with two chalcogen vacancies, one in each face and as close as they can be (the sheet changes)"], "method": "Plane-wave PAW DFT in our DFT code, with a smooth cutoff about 450 eV, Gaussian smearing of 0.01 eV, a dipole correction and a search for lower electronic states at each minimum and top. Structures, and every value that names no other method, are from r²SCAN+rVV10 on Γ alone, at its own lattice constant. The values of HSE06+rVV10, rev-vdW-DF2, RPBE are single points at those structures, and not their own minima or saddles. HSE06's rVV10 has our DFT code's own fitted damping. RPBE has no dispersion. Each value under energies includes the change that r²SCAN+rVV10 gave on a Γ-centred 3×3 k-mesh. The periodic cell is neutral, with one guest, and the sheet free-standing, with no substrate, metal film or field. Energies are static, with no zero-point or thermal terms, and with collinear spin and no spin–orbit coupling.", "search": "The learned potential PET-MAD-S 1.6 proposed the structures: it dropped the atom on up to ten spots of each face (or of one, where they're alike) and put it at 16 random places in the sheet, all within 3.5 Å of the defect's middle, and relaxed 9 ways through, of which 3 had their minima relaxed in DFT. The minima and tops given here were then relaxed in r²SCAN+rVV10, with every atom free and the cell fixed, the tops by a climbing elastic band. The atom was also dropped into the widest channel in r²SCAN+rVV10 itself. The path is the lowest over all those hops, which may be joined through copies by symmetry. Hops that looked far lower than the highest weren't climbed. No path was tried on which the atom stays behind in place of one of the sheet's, so a lower route may exist. The landings and the path were chosen on the coarser k-mesh. In choosing the deepest minimum, two more within 0.15 eV of the lowest were also compared on the finer one.", "lab_check": "The barriers are unchecked, as we found no measured one for a metal's passage through a known opening. Against related measurements, mostly on supported sheets or bulk crystals, r²SCAN+rVV10 missed two of our marks. Taking a top under the free atom's energy plus 0.3 eV as passable, it gave 4 of 5 reported outcomes (3 of them inferred with DFT's help), but not the only one that was blocked, Au at bilayer silica. For K on graphene it gave a binding 46% (0.46 eV) stronger, and a height just over 7% lower, than those on graphite, against marks of 25% and 7%. It met our marks on 6 bond lengths in graphene's holes (1.2% off on average; 4 are EXAFS fits of N-doped carbon powders) and on adatoms' sites and magnetism (5 of 6 right, but not Co's site).", "known_errors": "The search can miss a lower path or minimum. A second one, with other random starts and twice the effort, moved 5 of 58 random cases' barriers by over 0.1 eV: one down by 0.4 eV (53%), and four up by 8 to 14%. Another learned potential led DFT to a barrier over 0.1 eV lower in 2 of 27 (by 4 to 5%), and to such a deeper minimum in 1 of 28 (by 7% of its binding). Cells about twice as large moved 10 barriers by 0.05 eV on average (1.5% of their mean, but 45% of the smallest), and their binding energies by up to 7%, though the cases that depend most on the k-mesh weren't among them. In 4 cases VASP, on the same structures, differed by up to 0.02 eV in the barrier (at most 8%) and up to 0.13 eV in the binding energy (29% of that one).", "definitions": "A minimum counts if the guest has pulled none of the sheet's atoms from its place and lies within 4.3 Å of the defect's axis, or else only where no other was found. A landing is the lowest such one that an atom dropped from that side relaxed into, which can lie within the sheet, or at which the proposed paths stopped at over 2.1 Å from the middle on that side, if the way from there has the same top. A barrier is the path's top over that landing, so it leaves out the energy to get away again afterwards. The binding energy is the free atom's and the empty sheet's, less that of the deepest minimum that counts, which needn't lie on the path. A height is over the sheet's middle plane, as that lies about the atom. The solid metal is fcc Sr.", "empty_sheet": {"cell": "Hf16Se30", "unstrained_lattice_constant_A": 3.755, "faces_are_alike": true, "widest_straight_channel_radius_to_the_nuclei_A": 2.28, "cell_moment_muB": {"r²SCAN+rVV10": 2.0, "HSE06+rVV10": 2.0, "rev-vdW-DF2": 2.0, "RPBE": 2.0}, "about_the_moments": "On the finer k-mesh r²SCAN+rVV10 gives the cell 1.78 μB, so these moments, and the splitting of any levels, come partly from the coarser one.", "highest_filled_and_lowest_empty_level_from_the_upper_vacuum_eV": {"r²SCAN+rVV10": [-4.89, -4.8], "HSE06+rVV10": [-4.94, -4.68]}, "about": "This is the lowest form that was found from starts near the plain cut. One whose atoms have hopped to other sites could be lower.", "largest_move_as_the_opening_relaxed_A": 0.4}, "free_atom_moment_muB": {"r²SCAN+rVV10": 0.0, "HSE06+rVV10": 0.0, "rev-vdW-DF2": 0.0, "RPBE": 0.0}, "energies": {"barrier_from_above_eV": {"r²SCAN+rVV10": 1.55, "HSE06+rVV10": 1.62, "rev-vdW-DF2": 1.43, "RPBE": 1.48}, "binding_energy_eV": {"r²SCAN+rVV10": 3.25, "HSE06+rVV10": 3.09, "rev-vdW-DF2": 2.8, "RPBE": 2.45}, "top_over_the_free_atom_eV": {"r²SCAN+rVV10": -1.67, "HSE06+rVV10": -1.44, "rev-vdW-DF2": -1.39, "RPBE": -0.96}, "top_over_the_deepest_minimum_eV": {"r²SCAN+rVV10": 1.58, "HSE06+rVV10": 1.65, "rev-vdW-DF2": 1.4, "RPBE": 1.49}, "deepest_minimum_over_the_solid_metal_eV": {"r²SCAN+rVV10": -1.27}, "top_over_the_solid_metal_eV": {"r²SCAN+rVV10": 0.31}, "deepest_minimum_over_an_adatom_on_the_perfect_sheet_eV": {"r²SCAN+rVV10": 0.21, "HSE06+rVV10": 0.08, "rev-vdW-DF2": 0.36, "RPBE": 0.23}, "top_over_an_adatom_on_the_perfect_sheet_eV": {"r²SCAN+rVV10": 1.79, "HSE06+rVV10": 1.73, "rev-vdW-DF2": 1.76, "RPBE": 1.71}}, "agreement": {"barrier_from_above": "The 4 functionals span 0.19 eV (12% of r²SCAN+rVV10's value), and agree on the sign.", "binding_energy": "The 4 functionals span 0.80 eV (25% of r²SCAN+rVV10's value), and agree on the sign.", "top_over_the_free_atom": "The 4 functionals span 0.71 eV (43% of r²SCAN+rVV10's value), and agree on the sign."}, "rates": {"about": "log₁₀ of the passages a second of an atom at the upper landing, by Arrhenius's law with an assumed, and not calculated, attempt frequency of 10¹³ per second. It leaves out getting away on the far side, and the atom's leaving by easier ways.", "at_100_C": {"r²SCAN+rVV10": -7.9, "HSE06+rVV10": -8.9, "rev-vdW-DF2": -6.3, "RPBE": -7.0, "spread_in_decades": 2.6}, "at_400_C": {"r²SCAN+rVV10": 1.4, "HSE06+rVV10": 0.9, "rev-vdW-DF2": 2.3, "RPBE": 1.9, "spread_in_decades": 1.4}}, "landing_from_above": {"height_A": 2.86, "nearest_neighbours_A": {"Se": [2.98, 3.17], "Hf": [3.54, 3.57]}, "guest_hirshfeld_moment_muB": 0.01, "guest_bader_charge_e": 1.43, "largest_move_of_a_sheet_atom_A": 0.32, "cell_moment_muB": {"r²SCAN+rVV10": 2.0, "HSE06+rVV10": 2.0, "rev-vdW-DF2": 2.0, "RPBE": 2.0}, "highest_filled_and_lowest_empty_level_from_the_upper_vacuum_eV": {"r²SCAN+rVV10": [-3.97, -3.85], "HSE06+rVV10": [-4.04, -3.76]}}, "deepest_minimum": {"height_A": 2.87, "nearest_neighbours_A": {"Se": [3.01, 3.2], "Hf": [3.47, 3.79]}, "guest_hirshfeld_moment_muB": 0.01, "guest_bader_charge_e": 1.44, "largest_move_of_a_sheet_atom_A": 0.35, "cell_moment_muB": {"r²SCAN+rVV10": 2.0, "HSE06+rVV10": 4.0, "rev-vdW-DF2": 2.0, "RPBE": 2.0}, "about_the_moments": "On the finer k-mesh r²SCAN+rVV10 gives the cell 1.78 μB, so these moments, and the splitting of any levels, come partly from the coarser one.", "highest_filled_and_lowest_empty_level_from_the_upper_vacuum_eV": {"r²SCAN+rVV10": [-3.99, -3.88], "HSE06+rVV10": [-4.04, -3.76]}}, "top_of_the_path": {"height_A": 1.59, "nearest_neighbours_A": {"Se": [3.13, 3.17, 3.25, 3.25], "Hf": [3.49, 3.68, 3.7]}, "guest_hirshfeld_moment_muB": 0.17, "guest_bader_charge_e": 1.46, "sheet_bonds_opened": ["Hf–Se from 2.76 to 4.23 Å", "Hf–Se from 2.58 to 4.01 Å"], "sheet_bonds_made": ["Hf–Se from 4.34 to 2.54 Å"], "largest_move_of_a_sheet_atom_A": 2.24, "cell_moment_muB": {"r²SCAN+rVV10": 2.0, "HSE06+rVV10": 2.0, "rev-vdW-DF2": 0.0, "RPBE": 0.0}, "about_the_moments": "On the finer k-mesh r²SCAN+rVV10 gives the cell 2.66 μB, so these moments, and the splitting of any levels, come partly from the coarser one.", "highest_filled_and_lowest_empty_level_from_the_upper_vacuum_eV": {"r²SCAN+rVV10": [-4.41, -4.23], "HSE06+rVV10": [-4.47, -4.12]}, "energy_of_bending_the_sheet_alone_eV": 2.43}, "path": {"about": "From above to below, in r²SCAN+rVV10, without the finer mesh. Energies count from the landing from above, and the images' include the smearing's entropy.", "steps": [{"minimum_eV": 0.0, "height_A": 2.86, "nearest_neighbours_A": {"Se": [2.98, 3.17], "Hf": [3.54, 3.57]}}, {"hop": "climbed", "top_eV": 0.08, "images_height_A": [2.86, 2.81, 2.75, 2.72, 2.7], "images_eV": [0.0, 0.01, 0.05, 0.08, 0.05], "images_cell_moment_muB": [2.0, 2.0, 2.0, 2.0, 0.0]}, {"minimum_eV": 0.05, "height_A": 2.7, "nearest_neighbours_A": {"Se": [3.07, 3.07], "Hf": [3.55, 3.55]}}, {"hop": "climbed", "top_eV": 1.56, "images_height_A": [2.7, 2.39, 1.95, 1.59, 0.89, -0.4, -2.12, -2.57, -2.7], "images_eV": [0.05, 0.55, 0.85, 1.56, 1.37, 1.5, 1.2, 0.5, 0.05], "images_cell_moment_muB": [0.0, 0.0, 0.0, 0.0, 2.0, 2.0, 2.0, 2.0, 0.0], "its_dips_relaxed": [{"minimum_eV": 1.37, "height_A": 0.88, "nearest_neighbours_A": {"Se": [3.05, 3.15, 3.22, 3.24, 3.3], "Hf": [3.32, 3.67, 3.7]}}]}, {"minimum_eV": 0.05, "height_A": -2.7, "nearest_neighbours_A": {"Se": [3.07, 3.07], "Hf": [3.55, 3.55]}}, {"hop": "a copy of another by symmetry", "top_eV": 0.08, "images_height_A": [-2.7, -2.72, -2.75, -2.81, -2.86], "images_eV": [0.05, 0.08, 0.05, 0.01, 0.0], "images_cell_moment_muB": [0.0, 2.0, 2.0, 2.0, 2.0]}, {"minimum_eV": 0.0, "height_A": -2.86, "nearest_neighbours_A": {"Se": [2.98, 3.17], "Hf": [3.54, 3.57]}}], "crosses_this_far_from_the_axis_A": 0.8, "higher_paths_tops_eV": [1.79, 1.99]}, "structures": {"about": "Cartesian positions in Å, from r²SCAN+rVV10, of the guest and of 24 of the sheet's atoms about its way.", "cell": [[15.019, 0.0, 0.0], [-7.51, 13.007, 0.0], [0.0, 0.0, 17.0]], "empty": ["Hf -1.10 1.91 0.00", "Se -0.92 3.84 1.60", "Se -2.86 2.72 -1.60", "Hf 2.87 -4.96 0.00", "Hf 1.10 -1.91 0.00", "Se 2.86 -2.72 1.60", "Se 0.92 -3.84 -1.60", "Hf 3.10 1.79 -0.24", "Se 4.64 0.57 1.47", "Se 2.68 -0.51 -1.49", "Hf 0.95 4.90 -0.06", "Se 2.81 3.73 1.47", "Se 0.90 2.58 -1.49", "Hf 4.72 -1.63 -0.06", "Se 4.67 -3.80 -1.60", "Se 4.85 2.80 -1.69", "Hf -4.72 1.63 0.06", "Se -2.68 0.51 1.49", "Se -4.64 -0.57 -1.47", "Hf -0.95 -4.90 0.06", "Se 0.95 -5.95 1.60", "Hf -3.10 -1.79 0.24", "Se -0.90 -2.58 1.49", "Se -2.81 -3.73 -1.48"], "landing_from_above": ["Sr 1.89 0.27 2.66", "Hf -0.95 1.81 -0.05", "Se -0.86 3.74 1.59", "Se -2.83 2.70 -1.52", "Hf 2.82 -4.93 0.02", "Hf 1.08 -1.72 -0.20", "Se 2.78 -2.57 1.55", "Se 0.92 -3.86 -1.58", "Hf 2.90 1.68 -0.43", "Se 4.58 0.57 1.44", "Se 2.82 -0.58 -1.77", "Hf 0.95 4.92 -0.06", "Se 2.73 3.59 1.45", "Se 0.87 2.71 -1.70", "Hf 4.74 -1.64 -0.12", "Se 4.67 -3.84 -1.59", "Se 4.84 2.79 -1.66", "Hf -4.71 1.64 0.10", "Se -2.62 0.52 1.50", "Se -4.63 -0.55 -1.45", "Hf -0.94 -4.90 0.09", "Se 0.95 -5.91 1.67", "Hf -3.09 -1.78 0.26", "Se -0.83 -2.49 1.44", "Se -2.80 -3.73 -1.45"], "deepest_minimum": ["Sr 1.57 1.19 2.65", "Hf -0.94 1.69 -0.14", "Se -0.80 3.65 1.54", "Se -2.84 2.69 -1.53", "Hf 2.83 -4.92 0.06", "Hf 1.01 -1.67 -0.10", "Se 2.77 -2.56 1.55", "Se 0.92 -3.79 -1.53", "Hf 2.91 1.68 -0.51", "Se 4.47 0.59 1.43", "Se 2.79 -0.61 -1.74", "Hf 0.93 4.92 -0.12", "Se 2.78 3.65 1.40", "Se 0.87 2.72 -1.76", "Hf 4.72 -1.65 -0.09", "Se 4.65 -3.83 -1.57", "Se 4.86 2.80 -1.71", "Hf -4.71 1.63 0.12", "Se -2.62 0.53 1.53", "Se -4.62 -0.55 -1.44", "Hf -0.94 -4.89 0.11", "Se 0.95 -5.92 1.68", "Hf -3.04 -1.76 0.26", "Se -0.85 -2.54 1.54", "Se -2.79 -3.72 -1.45"], "top_of_the_path": ["Sr 0.82 -0.15 1.80", "Hf -0.96 2.21 -0.40", "Se -0.86 3.94 1.43", "Se -2.94 2.72 -1.90", "Hf 2.95 -5.23 -0.44", "Hf 1.31 -3.60 1.46", "Se 3.09 -2.19 2.50", "Se 0.94 -3.65 -1.09", "Hf 2.99 1.88 -0.40", "Se 4.58 0.86 1.54", "Se 2.37 -0.55 -0.93", "Hf 0.95 5.06 -0.25", "Se 2.74 3.82 1.33", "Se 1.02 2.86 -1.87", "Hf 4.55 -1.47 0.26", "Se 4.60 -3.57 -1.50", "Se 4.89 2.81 -1.77", "Hf -4.63 1.63 -0.12", "Se -2.29 0.53 1.14", "Se -4.66 -0.66 -1.46", "Hf -1.11 -5.00 0.05", "Se 1.02 -6.11 1.56", "Hf -3.08 -1.84 0.27", "Se -1.08 -2.79 1.84", "Se -2.78 -3.69 -1.49"]}, "run_times": ["relaxation with r²SCAN+rVV10 in our DFT code (3 atoms): 8 s on 8 vCPUs (AMD EPYC).", "starting structures, relaxed by the learned potential PET-MAD-S 1.6 (46 atoms): 51 s on 4 vCPUs (AMD EPYC).", "r²SCAN+rVV10 relaxations in our DFT code, with searches for lower electronic states, 24 runs (46 to 47 atoms): 120 to 2,527 s each on 16 vCPUs (AMD EPYC, AMD EPYC 9755, Intel Xeon, Intel Xeon 6975P-C).", "a search for resting places and paths, by the learned potential PET-MAD-S 1.6 (47 atoms): 357 s on 8 vCPUs (Intel Xeon).", "r²SCAN+rVV10 climbing elastic band in our DFT code, with a search for lower electronic states at its top, 6 runs (47 atoms): 1,173 to 7,205 s each on 16 vCPUs (AMD EPYC, AMD EPYC 9755, Intel Xeon).", "single points in our DFT code, with searches for lower electronic states, by r²SCAN+rVV10, rev-vdW-DF2, RPBE, 6 runs (1 to 47 atoms): 79 to 2,408 s each on 16 vCPUs (AMD EPYC, AMD EPYC 9755, Intel Xeon, Intel Xeon 6975P-C).", "HSE06+rVV10 single point in our DFT code, started from r²SCAN+rVV10's, with searches for lower electronic states, 3 runs (47 atoms): 58 to 85 s each on one H100.", "single points in our DFT code, with searches for lower electronic states, by r²SCAN+rVV10 (46 atoms): 315 s on 16 vCPUs (Intel Xeon).", "HSE06+rVV10 single point in our DFT code, started from r²SCAN+rVV10's, with searches for lower electronic states, 2 runs (1 to 46 atoms): 13 to 49 s each on one H200.", "r²SCAN+rVV10 relaxation of the solid metal in our DFT code (1 atoms): 110 s on 8 vCPUs (AMD EPYC)."]}